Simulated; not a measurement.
{"formula": "SiC", "space_group": "R3m", "property": "surface energy and band edges", "of": {"face": "(0 0 0 1)", "terminations": ["C, with Si at 0.62 Å beneath it as cut", "Si, with C at 0.63 Å beneath it as cut"], "pattern": "2 of 2 that end so"}, "method": {"name": "r²SCAN on a slab", "program": "dft"}, "notes": ["The cut breaks 12.2 Si–C (1.89 Å) bonds per nm², for the two new faces together.", "The slab's two sides differ, so its energy and stress are their means, and any pair of numbers is in the order of the terminations.", "The slab is bare and stoichiometric. A learned potential (PET-OMat) chose its cut.", "The remaining notes are on the crystal's structure and ground state.", "The gap in r²SCAN is typically 20 to 30% too narrow, by our tests."], "caution": "Some of these results are doubtful; see the notes after them.", "structure": {"cell": {"a": 3.078, "c": 128.457}, "sites": [["Si", "3a", 0, 0, 0], ["Si", "3a", 0, 0, 0.0392], ["Si", "3a", 0, 0, 0.0784], ["Si", "3a", 0, 0, 0.1177], ["Si", "3a", 0, 0, 0.1569], ["Si", "3a", 0, 0, 0.1961], ["Si", "3a", 0, 0, 0.2353], ["Si", "3a", 0, 0, 0.2745], ["Si", "3a", 0, 0, 0.3138], ["Si", "3a", 0, 0, 0.3922], ["Si", "3a", 0, 0, 0.4706], ["Si", "3a", 0, 0, 0.549], ["Si", "3a", 0, 0, 0.6275], ["Si", "3a", 0, 0, 0.6863], ["Si", "3a", 0, 0, 0.7647], ["Si", "3a", 0, 0, 0.8432], ["Si", "3a", 0, 0, 0.9216], ["C", "3a", 0, 0, 0.0147], ["C", "3a", 0, 0, 0.0539], ["C", "3a", 0, 0, 0.0931], ["C", "3a", 0, 0, 0.1324], ["C", "3a", 0, 0, 0.1716], ["C", "3a", 0, 0, 0.2108], ["C", "3a", 0, 0, 0.25], ["C", "3a", 0, 0, 0.2892], ["C", "3a", 0, 0, 0.3285], ["C", "3a", 0, 0, 0.4069], ["C", "3a", 0, 0, 0.4854], ["C", "3a", 0, 0, 0.5638], ["C", "3a", 0, 0, 0.6422], ["C", "3a", 0, 0, 0.701], ["C", "3a", 0, 0, 0.7795], ["C", "3a", 0, 0, 0.8579], ["C", "3a", 0, 0, 0.9363]], "relaxed_in": "r²SCAN", "starting_structure": "a measured one from the Crystallography Open Database", "slab": {"atoms": 68, "thickness_A": 85.6, "surface_cell": {"a": 3.08, "b": 3.08, "gamma": 120.0}}}, "values": {"mean_surface_energy_J_per_m2": null, "ionisation_energy_eV": null, "electron_affinity_eV": null}, "ground_state": {"method": "r²SCAN", "program": "dft", "energy_above_hull_meV_per_atom": 0, "magnetic_order": "none"}, "notes_on_the_results": {"notes": ["As cut, the slab has an electric field inside, from a polar cut or from charge that passes between its sides, and it wasn't relaxed. Another termination of this face needn't have one. Such a field tilts a slab's levels, and makes its energy depend on its thickness. So its figures are unreliable, and none is given as a value."], "on_the_method": {"known_error": "None applies, since it gives no value."}}, "run_times": {"this_property": ["The learned potential PET-OMat, first guess at the structure, which DFT may not use (34 atoms): 12 s on 4 vCPUs (AMD EPYC).", "The learned potential PET-OMat, screening and relaxations of candidate slabs, 7 runs: from 7 s (at most 128 atoms) to 7.6 min (at most 200 atoms, 10 faces) on 16 vCPUs (AMD EPYC), summing to 15 min.", "r²SCAN single point, 27 runs: from 15 s (68 atoms, 49 k-points, cell with vacuum) to 10 min (204 atoms, 36 k-points, cell with vacuum) on 16 vCPUs (AMD EPYC), summing to 1.8 h.", "r²SCAN single point, 4 runs (34 atoms): from 21 s (49 k-points) to 46 s (70 k-points) on 4 vCPUs (AMD EPYC), summing to 2.4 min.", "r²SCAN relaxation in a fixed cell, 9 runs (cell with vacuum): from 81 s (136 atoms, 6 k-points, 7 steps) to 5.1 min (204 atoms, 12 k-points, 7 steps) on 16 vCPUs (AMD EPYC), summing to 26 min.", "HSE06 single point with band energies (34 atoms, 64 k-points, bands at 1 k-point): 60 s on 16 vCPUs (AMD EPYC).", "r²SCAN single point with band energies, 2 runs (34 atoms, bands at 1 k-point): 14 s (49 k-points) and 15 s (64 k-points) on 4 vCPUs (AMD EPYC).", "HSE06 single point, 3 runs (136 atoms, 7 k-points, cell with vacuum): 8.4 to 13 min each on 16 vCPUs (AMD EPYC), summing to 33 min.", "Together these used 49 vCPU-hours.", "These runs were for 7 cuts of its faces together."]}}